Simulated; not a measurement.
{"material": "amorphous Hf₆₆Al₃₄ oxide", "family": "amorphous high-κ oxides", "design": {"base": "Hf", "second": "Al", "second_percent": 34, "third": null, "third_percent": 0, "fourth": null, "fourth_percent": 0, "nitrogen": 0}, "nominal_atomic_percent": {"Al": 12.01, "Hf": 23.32, "O": 64.66}, "method": "One cell of this glass, which learned potentials quenched from the melt and DFT then relaxed. One cell's values scatter about the glass's. Springs kept the hot anions from pairing. So fast a quench leaves more disorder than a real glass has, and the composition may really crystallise or unmix. VASP then calculated the cells in r²SCAN+rVV10 at one k-point, without spin. A cell counts as relaxed if no force is over 0.15 eV/Å. A learned potential proposes how the ions follow a strain or a field, and directions in which it slides are pinned. That can leave one cell's modulus a fifth too high. The moduli are Voigt's averages, an upper bound. Neighbours are counted within 1.32 times the cation's usual distance to its three nearest anions, and their means are over the cations. The mean bond length averages each kind of bond's median. The formation energy is from the elements' crystals and molecules, whose runs had their own cutoff and k-meshes, with no correction. The electrons' responses are plain r²SCAN's. The spectrum is of independent electrons on a finer mesh, with the empty bands raised by HSE06's shift. Tauc's line is fitted where α is 30,000 to 200,000 per cm, and no gap is given where it ends well below the cells' lowest transitions. The index is at 633 nm, from ε∞ in a finite field, with that spectrum's dispersion.", "check_against_measurements": {"summary": "Against measurements on dense films and bulk glasses of oxides and oxynitrides, this method's mean error, and its root-mean-square error in a change, were: density 1% low and 5% (45 cases); Young's modulus 18% low and 21% (29 cases); index 1% high and 3% (34 cases); dielectric constant κ 3% low and 37% (76 cases); Tauc gap 13% low and 23% (31 cases, and 1 with no value). Over amorphous materials of all sorts, they were 1% high and 2% for 50 bond lengths, and 1% high and 13% for 53 coordination numbers. No formation energy or thermal conductivity was compared.", "properties": {"density": {"bar": "met", "least_change_taken_as_resolved": "12%"}, "Young's modulus": {"bar": "missed, with an error in a change of 21% (23% among films), against a bar of 11% and 64% for predicting no change", "least_change_taken_as_resolved": "26%"}, "refractive index": {"bar": "missed, with an error in a change of 4.1% among films, against a bar of 3.5% and 19% for predicting no change", "least_change_taken_as_resolved": "7%"}, "dielectric constant κ": {"bar": "missed, with an error in a change of 37% (45% among films), against a bar of 15% and 90% for predicting no change", "least_change_taken_as_resolved": "57%"}, "Tauc gap": {"bar": "missed, with an error in a change of 23%, against a bar of 9% and 39% for predicting no change", "least_change_taken_as_resolved": "26%"}, "mean bond length": {"bar": "missed, with an error in a change of 2.7% among films, against a bar of 2% and 22% for predicting no change", "least_change_taken_as_resolved": "4%"}, "mean coordination number": {"bar": "missed, with an error in a change of 13% (15% among films), against a bar of 10% and 69% for predicting no change", "least_change_taken_as_resolved": "17%"}}}, "atoms_in_the_cell": {"Al": 12, "Hf": 23, "O": 64}, "density_g_per_cm3": 7.699, "youngs_modulus_gpa": 148.488, "mean_coordination": 5.714, "mean_bond_length_angstrom": 2.032, "formation_energy_ev_per_atom": -3.536, "static_dielectric_constant": 15.341, "refractive_index": 1.973, "tauc_gap_ev": 5.599, "bulk_modulus_gpa": 117.063, "shear_modulus_gpa": 57.616, "electronic_dielectric_constant": 3.795, "hse06_gap_between_levels_at_gamma_ev": 5.51, "failures": [], "structure_from_the_learned_potential": {"cubic_cell_side_angstrom": 10.589, "positions_angstrom": {"Al": [[3.981, 4.08, 1.096], [5.646, 8.581, 0.576], [7.946, 1.691, 5.605], [3.429, 6.889, 1.834], [6.775, 5.79, 9.087], [0.97, 4.413, 6.376], [3.671, 10.395, 3.55], [6.582, 10.575, 2.769], [8.573, 9.564, 0.803], [6.157, 9.529, 5.442], [3.472, 2.21, 6.049], [9.844, 9.099, 3.259]], "Hf": [[5.886, 3.266, 3.927], [9.309, 3.88, 3.371], [8.989, 4.442, 7.54], [1.695, 5.291, 9.586], [9.973, 6.522, 4.873], [0.892, 2.85, 1.112], [2.867, 7.345, 5.094], [6.547, 9.619, 8.59], [1.478, 9.933, 1.048], [9.522, 7.824, 8.983], [6.765, 5.876, 2.312], [1.593, 9.968, 7.705], [9.437, 9.869, 6.404], [4.193, 7.594, 7.976], [9.37, 1.173, 9.463], [3.344, 1.688, 9.183], [6.161, 1.595, 0.462], [2.247, 4.21, 3.832], [8.561, 4.36, 0.265], [6.32, 2.502, 7.908], [0.201, 6.701, 1.584], [0.91, 1.034, 4.547], [6.567, 6.383, 5.964]], "O": [[9.329, 8.535, 4.919], [7.617, 0.738, 8.359], [9.512, 3.216, 9.35], [9.964, 4.332, 5.593], [9.615, 9.594, 9.872], [8.841, 6.216, 1.267], [1.469, 5.851, 5.505], [9.524, 3.016, 1.522], [4.461, 6.685, 6.075], [3.059, 6.065, 3.395], [0.897, 10.029, 5.778], [10.449, 0.499, 7.928], [1.827, 3.071, 5.744], [0.399, 5.201, 3.163], [2.109, 7.97, 1.338], [3.178, 6.062, 8.554], [2.654, 3.401, 2.068], [4.437, 2.678, 0.162], [9.672, 1.141, 5.36], [7.572, 10.537, 5.634], [0.095, 8.397, 7.549], [5.32, 0.871, 9.231], [8.594, 5.811, 9.146], [2.73, 1.004, 7.317], [8.577, 6.228, 6.505], [2.725, 8.447, 6.909], [6.177, 7.041, 8.045], [5.171, 7.36, 1.753], [2.034, 3.164, 9.865], [7.053, 3.009, 9.952], [6.572, 5.532, 0.195], [7.916, 2.785, 4.261], [0.39, 7.63, 3.469], [0.519, 6.971, 9.99], [3.262, 8.752, 3.89], [0.645, 2.725, 3.346], [4.001, 3.417, 4.695], [7.316, 8.573, 10.468], [5.405, 10.29, 4.033], [4.273, 2.823, 7.672], [7.577, 4.093, 2.141], [6.627, 7.951, 4.906], [3.005, 0.99, 4.685], [0.382, 1.061, 0.372], [6.17, 1.731, 2.516], [3.183, 5.579, 0.602], [5.708, 10.181, 1.271], [2.318, 10.429, 9.662], [6.741, 4.56, 7.778], [4.828, 8.661, 9.62], [0.45, 10.433, 3.022], [8.127, 9.711, 2.627], [8.153, 8.802, 7.705], [8.541, 5.86, 3.732], [10.061, 8.704, 1.469], [8.251, 2.695, 7.034], [6.266, 5.183, 4.406], [0.397, 4.785, 0.56], [2.939, 0.177, 1.975], [0.481, 4.823, 7.961], [5.151, 4.484, 2.313], [6.054, 2.146, 5.849], [8.044, 0.67, 0.429], [5.361, 9.411, 7.013]]}}, "structure_relaxed_by_dft": {"cubic_cell_side_angstrom": 10.556, "positions_angstrom": {"Al": [[3.983, 4.081, 1.091], [5.627, 8.539, 0.577], [7.91, 1.68, 5.59], [3.426, 6.876, 1.838], [6.737, 5.76, 9.07], [0.971, 4.4, 6.365], [3.659, 10.38, 3.509], [6.572, 10.539, 2.757], [8.557, 9.531, 0.789], [6.126, 9.489, 5.411], [3.471, 2.208, 6.025], [9.83, 9.081, 3.25]], "Hf": [[5.869, 3.251, 3.905], [9.28, 3.87, 3.372], [8.967, 4.424, 7.526], [1.688, 5.268, 9.561], [9.955, 6.51, 4.874], [0.891, 2.831, 1.111], [2.847, 7.34, 5.071], [6.507, 9.574, 8.57], [1.454, 9.901, 1.034], [9.48, 7.782, 8.947], [6.757, 5.873, 2.343], [1.583, 9.935, 7.676], [9.39, 9.838, 6.393], [4.17, 7.546, 7.948], [9.326, 1.181, 9.421], [3.33, 1.68, 9.15], [6.134, 1.579, 0.456], [2.246, 4.199, 3.819], [8.521, 4.349, 0.277], [6.297, 2.495, 7.883], [0.21, 6.679, 1.587], [0.91, 1.045, 4.551], [6.551, 6.365, 5.956]], "O": [[9.306, 8.514, 4.899], [7.59, 0.72, 8.305], [9.504, 3.222, 9.327], [9.932, 4.317, 5.583], [9.586, 9.56, 9.825], [8.805, 6.202, 1.282], [1.466, 5.841, 5.504], [9.491, 3.01, 1.516], [4.452, 6.672, 6.043], [3.045, 6.05, 3.385], [0.9, 9.995, 5.749], [10.416, 0.496, 7.898], [1.806, 3.043, 5.728], [0.387, 5.201, 3.183], [2.107, 7.948, 1.328], [3.184, 5.987, 8.508], [2.655, 3.4, 2.053], [4.435, 2.69, 0.139], [9.635, 1.141, 5.349], [7.538, 10.497, 5.605], [0.081, 8.364, 7.509], [5.301, 0.854, 9.2], [8.556, 5.785, 9.131], [2.734, 0.993, 7.279], [8.563, 6.23, 6.507], [2.697, 8.396, 6.9], [6.163, 7.022, 8.028], [5.172, 7.338, 1.776], [2.021, 3.15, 9.834], [7.053, 2.988, 9.904], [6.541, 5.503, 0.209], [7.886, 2.774, 4.253], [0.412, 7.621, 3.467], [0.516, 6.944, 9.958], [3.258, 8.737, 3.858], [0.64, 2.727, 3.327], [3.989, 3.424, 4.691], [7.292, 8.533, 10.435], [5.384, 10.258, 4.007], [4.251, 2.824, 7.651], [7.545, 4.076, 2.152], [6.604, 7.916, 4.86], [3.004, 1.005, 4.648], [0.358, 1.052, 0.36], [6.156, 1.721, 2.5], [3.181, 5.576, 0.599], [5.693, 10.144, 1.26], [2.302, 10.398, 9.62], [6.715, 4.552, 7.741], [4.792, 8.611, 9.598], [0.457, 10.421, 3.006], [8.115, 9.683, 2.611], [8.115, 8.767, 7.682], [8.512, 5.858, 3.733], [10.046, 8.679, 1.457], [8.224, 2.68, 7.018], [6.271, 5.15, 4.409], [0.422, 4.777, 0.595], [2.928, 0.203, 1.936], [0.477, 4.822, 7.943], [5.134, 4.481, 2.321], [6.026, 2.126, 5.829], [8.014, 0.662, 0.415], [5.335, 9.365, 6.981]]}}, "run_times": ["melt and quench on the learned potential PET-MAD-S 1.6 (with VASP's single points, to correct its pressure), 4 runs (99 to 102 atoms): 4,451 to 7,224 s each on 4 vCPUs (AMD EPYC).", "r²SCAN+rVV10 relaxation in VASP, 6 runs (99 to 102 atoms): 255 to 1,175 s each on 16 vCPUs (AMD EPYC, Intel Xeon).", "r²SCAN response to a field in VASP, 4 runs (99 to 102 atoms): 770 to 1,406 s each on 16 vCPUs (AMD EPYC, Intel Xeon).", "r²SCAN+rVV10 force constants in VASP, 4 runs (99 to 102 atoms): 452 to 2,033 s each on 16 vCPUs (AMD EPYC, Intel Xeon).", "r²SCAN+rVV10 elastic constants in VASP, 6 runs (99 to 102 atoms): 794 to 1,374 s each on 16 vCPUs (AMD EPYC, Intel Xeon).", "HSE06 levels in VASP, 4 runs (99 to 102 atoms): 138 to 208 s each on 16 vCPUs (AMD EPYC, Intel Xeon).", "r²SCAN optical spectrum in VASP, 4 runs (99 to 102 atoms): 294 to 769 s each on 16 vCPUs (AMD EPYC).", "melt and quench on the learned potential PET-MAD-S 1.6, 2 runs (99 atoms): 3,518 to 3,731 s each on 4 vCPUs (Intel Xeon)."]}